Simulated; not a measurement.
{"formula": "MnPd3", "space_group": "Fm-3m", "property": "magnetic ground state among collinear orders", "method": {"name": "r²SCAN", "program": "dft", "known_error": "On metals of V to Ni other than oxides and halides in our tests, it told rightly whether a magnet has a net moment or is an antiferromagnet in 82 of 96, made strong magnets' net moments 14% too large on average, and gave moments to 13 of 22 that have no magnetic order. Its competing phases and elements may have used any of our builds. Put on one zero, their energies agreed within 0.13 meV per atom in nine of ten, but about one magnetic run in fifty ended in another state."}, "notes": ["The moments are spins alone, and a site's is that within a sphere whose radius is about 0.4 of its atom's shortest bond.", "A label such as Pd2 counts that element's sites, in the structure's order.", "Plain r²SCAN's moments in the antiferromagnetic metals that we tested were about right where the measured ones are large, but 1 to 2 μB too high where those are about 2 μB or less. Plain r²SCAN also gives moments, small or large, to many metals that have no magnetic order."], "caution": "Some of these results are doubtful; see the notes after them.", "values": {"magnetic_order": "antiferromagnetic", "kind_of_order_is_decided_in_this_method": true, "net_moment_μB_per_formula_unit": 0.0, "site_moments_μB": {"Mn": [4.23, -4.23], "Pd2": [0.04, -0.04]}, "list_of_orders": [{"order": "the ground state's order (spins opposed in half of the Mn–Mn pairs at 4.41 Å and all at 6.23 Å)", "energy_meV_per_magnetic_atom": -47}, {"order": "spins opposed in 2/3 of the Mn–Mn pairs at 4.41 Å and 1/3 at 6.23 Å", "energy_meV_per_magnetic_atom": -43}, {"order": "spins opposed in 2/3 of the Mn–Mn pairs at 4.41 Å and none at 6.23 Å", "energy_meV_per_magnetic_atom": -40}, {"order": "parallel spins", "energy_meV_per_magnetic_atom": 0}]}, "structure": {"cell": {"a": 6.225}, "sites": [["Mn", "4a", 0, 0, 0], ["Pd", "4b", 0.5, 0.5, 0.5], ["Pd", "8c", 0.25, 0.25, 0.25]], "relaxed_in": "r²SCAN", "starting_structure": "a calculated one from the Alexandria database"}, "ground_state": {"method": "r²SCAN", "program": "dft", "energy_above_hull_meV_per_atom": 70}, "notes_on_the_results": {"notes": ["By their coarse meshes of k-points, the list's energies can be several meV off.", "The crystal lies 70 meV per atom above another structure of this formula, a measured one (COD 1523902) in space group I4/mmm.", "Spins are opposed in half of the Mn–Mn pairs at 4.40 Å and in all at 6.23 Å. The spins form alternating (111) layers, 3.6 Å apart.", "This is the lowest state found from four collinear starts. The list's distances and energies, per Mn, are from rougher runs with fewer k-points, on the structure relaxed from parallel spins. With the two compared states relaxed and with the full k-points, this state lies 47 meV per Mn below parallel spins."]}}